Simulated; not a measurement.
{"material": "amorphous Zr₀.₈Al₀.₂O₁.₉ on 4H-SiC", "family": "amorphous insulators on GaN and silicon carbide", "design": {"channel": "4H-SiC", "host": "Zr", "guest": "Al", "share": 0.2, "nitrogen": 0}, "what": "one periodic stack of amorphous Zr₀.₈Al₀.₂O₁.₉ and 4H-SiC(0001), with two interfaces", "formula": "Al6Zr24C120H24O69Si120", "method": "Quenched from the melt with the learned potential PET-MAD, and partly relaxed in r²SCAN with the channel's inner planes held. The barriers use this stack's line-up, HSE06 edges for the channel, and dielectric-dependent PBE0 edges for the vibrating glass. The channel is two mirrored halves, whose backs are capped with hydrogen and face each other across a gap.", "check_against_measurements": {"summary": "Barriers for holes were compared with 18 photoemission values from three groups, mostly of simple oxides on GaN. A change of insulator within one group's values was 0.63 eV off, against 1.03 eV for predicting no change, but among the metal oxides alone it was hardly better than predicting no change. Barriers for electrons failed the same check (1.6 eV off, no better than no change), and oxynitrides, the interface's own dipole and the other properties are unchecked.", "properties": {"barrier for holes": {"bar": "missed, with an error in a change of 0.63 eV, where 0.5 was allowed and predicting no change gives 1.03", "least_change_taken_as_resolved": "0.65 eV"}}, "failed": {"barrier for electrons": "an error in a change of 1.63 eV, against a bar of 0.50 and 1.60 for predicting no change"}}, "known_limit": "Against 12 measured cases on GaN and SiC, ten of this method's conduction edges were within about 0.8 eV, as often high as low. MgO's was about 3 eV too low, and that of an oxide of Al and Ti 1.5 eV too high. So a change in the barrier for electrons between insulators was no better than predicting none.", "caveats": ["By our own rule, a cell is partly crystallised if its cations' strongest Bragg peak is over half a perfect crystal's. Glassy ones have 0.15 to 0.4 of it, and some lie between.", "The hybrid's gaps of these glasses can miss those of real films by about 2 eV either way. Silica's is 9.9 eV against a measured 8.9 (Afanas'ev and Stesmans, 2000), and MgO's barriers on GaN are 2.3 eV for holes and 0.1 for electrons, against a measured 1.2 and 2.8 (Supardan and colleagues, 2019)."], "quench_ps": 13.8, "partly_crystallised": false, "strongest_bragg_peak_of_the_cations": 0.27, "barriers_ev": {"electrons": 0.526, "holes": 2.132}, "r2scan_gap_at_one_k_point_ev": 2.796, "largest_force_left_ev_angstrom": 0.202, "structure_from_learned_potential": {"lattice_angstrom": [[9.228, 5.328, 0.0], [-9.228, 5.328, 0.0], [0.0, 0.0, 41.981]], "sites_fractional": [["Si", 0.9995, 0.5002, 0.6546], ["Si", 0.1637, 0.8314, 0.6541], ["Si", 0.0009, 0.0028, 0.652], ["Si", 0.1657, 0.3348, 0.6529], ["Si", 0.3366, 0.6748, 0.6559], ["Si", 0.3324, 0.1741, 0.6537], ["Si", 0.5058, 0.5036, 0.6539], ["Si", 0.6696, 0.8364, 0.654], ["Si", 0.5001, 0.004, 0.6526], ["Si", 0.6691, 0.3356, 0.651], ["Si", 0.8354, 0.6684, 0.6511], ["Si", 0.8336, 0.168, 0.6521], ["C", 0.1671, 0.6667, 0.639], ["C", 0.3305, 0.0022, 0.6395], ["C", 0.1662, 0.1693, 0.6374], ["C", 0.3369, 0.5045, 0.6405], ["C", 0.5025, 0.837, 0.6389], ["C", 0.5016, 0.3364, 0.6377], ["C", 0.6682, 0.6693, 0.6382], ["C", 0.8335, 0.0014, 0.6377], ["C", 0.6669, 0.1681, 0.6374], ["C", 0.836, 0.5019, 0.6373], ["C", 0.0012, 0.8352, 0.6377], ["C", 0.0003, 0.336, 0.6382], ["Si", 0.1668, 0.6663, 0.5936], ["Si", 0.3323, 0.0002, 0.5935], ["Si", 0.1665, 0.1671, 0.5928], ["Si", 0.3342, 0.5012, 0.5939], ["Si", 0.5003, 0.8337, 0.5935], ["Si", 0.5, 0.3339, 0.5928], ["Si", 0.6665, 0.6669, 0.5929], ["Si", 0.8331, 0.0001, 0.5928], ["Si", 0.6665, 0.1666, 0.5925], ["Si", 0.8342, 0.5003, 0.5925], ["Si", 0.0005, 0.8336, 0.5927], ["Si", 0.0002, 0.3342, 0.593], ["C", 0.1667, 0.5, 0.5779], ["C", 0.3333, 0.8333, 0.5779], ["C", 0.1667, 1.0, 0.5779], ["C", 0.3333, 0.3333, 0.5779], ["C", 0.5, 0.6667, 0.5779], ["C", 0.5, 0.1667, 0.5779], ["C", 0.6667, 0.5, 0.5779], ["C", 0.8333, 0.8333, 0.5779], ["C", 0.6667, 1.0, 0.5779], ["C", 0.8333, 0.3333, 0.5779], ["C", 0.0, 0.6667, 0.5779], ["C", 0.0, 0.1667, 0.5779], ["Si", 0.1667, 0.5, 0.5328], ["Si", 0.3333, 0.8333, 0.5328], ["Si", 0.1667, 1.0, 0.5328], ["Si", 0.3333, 0.3333, 0.5328], ["Si", 0.5, 0.6667, 0.5328], ["Si", 0.5, 0.1667, 0.5328], ["Si", 0.6667, 0.5, 0.5328], ["Si", 0.8333, 0.8333, 0.5328], ["Si", 0.6667, 1.0, 0.5328], ["Si", 0.8333, 0.3333, 0.5328], ["Si", 0.0, 0.6667, 0.5328], ["Si", 0.0, 0.1667, 0.5328], ["C", 0.1667, 0.6667, 0.5178], ["C", 0.3333, 0.0, 0.5178], ["C", 0.1667, 0.1667, 0.5178], ["C", 0.3333, 0.5, 0.5178], ["C", 0.5, 0.8333, 0.5178], ["C", 0.5, 0.3333, 0.5178], ["C", 0.6667, 0.6667, 0.5178], ["C", 0.8333, 0.0, 0.5178], ["C", 0.6667, 0.1667, 0.5178], ["C", 0.8333, 0.5, 0.5178], ["C", 0.0, 0.8333, 0.5178], ["C", 0.0, 0.3333, 0.5178], ["Si", 0.1667, 0.6667, 0.4728], ["Si", 0.3333, 0.0, 0.4728], ["Si", 0.1667, 0.1667, 0.4728], ["Si", 0.3333, 0.5, 0.4728], ["Si", 0.5, 0.8333, 0.4728], ["Si", 0.5, 0.3333, 0.4728], ["Si", 0.6667, 0.6667, 0.4728], ["Si", 0.8333, 0.0, 0.4728], ["Si", 0.6667, 0.1667, 0.4728], ["Si", 0.8333, 0.5, 0.4728], ["Si", 0.0, 0.8333, 0.4728], ["Si", 0.0, 0.3333, 0.4728], ["C", 1.0, 0.5, 0.458], ["C", 0.1667, 0.8333, 0.458], ["C", 0.0, 0.0, 0.458], ["C", 0.1667, 0.3333, 0.458], ["C", 0.3333, 0.6667, 0.458], ["C", 0.3333, 0.1667, 0.458], ["C", 0.5, 0.5, 0.458], ["C", 0.6667, 0.8333, 0.458], ["C", 0.5, 1.0, 0.458], ["C", 0.6667, 0.3333, 0.458], ["C", 0.8333, 0.6667, 0.458], ["C", 0.8333, 0.1667, 0.458], ["Si", 1.0, 0.5, 0.4129], ["Si", 0.1667, 0.8333, 0.4129], ["Si", 0.0, 0.0, 0.4129], ["Si", 0.1667, 0.3333, 0.4129], ["Si", 0.3333, 0.6667, 0.4129], ["Si", 0.3333, 0.1667, 0.4129], ["Si", 0.5, 0.5, 0.4129], ["Si", 0.6667, 0.8333, 0.4129], ["Si", 0.5, 1.0, 0.4129], ["Si", 0.6667, 0.3333, 0.4129], ["Si", 0.8333, 0.6667, 0.4129], ["Si", 0.8333, 0.1667, 0.4129], ["C", 0.1667, 0.6667, 0.3979], ["C", 0.3333, 0.0, 0.3979], ["C", 0.1667, 0.1667, 0.3979], ["C", 0.3333, 0.5, 0.3979], ["C", 0.5, 0.8333, 0.3979], ["C", 0.5, 0.3333, 0.3979], ["C", 0.6667, 0.6667, 0.3979], ["C", 0.8333, 0.0, 0.3979], ["C", 0.6667, 0.1667, 0.3979], ["C", 0.8333, 0.5, 0.3979], ["C", 0.0, 0.8333, 0.3979], ["C", 0.0, 0.3333, 0.3979], ["H", 0.1667, 0.6667, 0.3724], ["H", 0.3333, 0.0, 0.3724], ["H", 0.1667, 0.1667, 0.3724], ["H", 0.3333, 0.5, 0.3724], ["H", 0.5, 0.8333, 0.3724], ["H", 0.5, 0.3333, 0.3724], ["H", 0.6667, 0.6667, 0.3724], ["H", 0.8333, 0.0, 0.3724], ["H", 0.6667, 0.1667, 0.3724], ["H", 0.8333, 0.5, 0.3724], ["H", 0.0, 0.8333, 0.3724], ["H", 0.0, 0.3333, 0.3724], ["Si", 0.9949, 0.5011, 0.9999], ["Si", 0.1644, 0.8347, 0.0002], ["Si", 0.9955, 0.0041, 0.9988], ["Si", 0.1604, 0.3322, 0.9987], ["Si", 0.3289, 0.6668, 0.0004], ["Si", 0.3316, 0.1684, 0.9999], ["Si", 0.4957, 0.5023, 0.9998], ["Si", 0.6629, 0.8367, 0.0007], ["Si", 0.4981, 0.0004, 0.9995], ["Si", 0.6629, 0.3358, 0.0009], ["Si", 0.8301, 0.6736, 0.9975], ["Si", 0.8292, 0.1687, 0.0002], ["C", 0.1628, 0.6664, 0.0151], ["C", 0.332, 0.0015, 0.0145], ["C", 0.1637, 0.1673, 0.0142], ["C", 0.3284, 0.4994, 0.0143], ["C", 0.4957, 0.8327, 0.0153], ["C", 0.4973, 0.3365, 0.0152], ["C", 0.663, 0.6689, 0.0144], ["C", 0.8299, 0.0029, 0.0154], ["C", 0.6643, 0.1691, 0.0151], ["C", 0.8302, 0.5051, 0.014], ["C", 0.9973, 0.8372, 0.0139], ["C", 0.9955, 0.3346, 0.0147], ["Si", 0.166, 0.6664, 0.06], ["Si", 0.3332, 0.0003, 0.0596], ["Si", 0.1659, 0.1664, 0.0595], ["Si", 0.3324, 0.4996, 0.0597], ["Si", 0.4992, 0.8331, 0.06], ["Si", 0.4996, 0.334, 0.06], ["Si", 0.6663, 0.6669, 0.0596], ["Si", 0.833, 0.0006, 0.06], ["Si", 0.6664, 0.167, 0.06], ["Si", 0.833, 0.5015, 0.0595], ["Si", 0.9994, 0.8341, 0.0593], ["Si", 0.9992, 0.3335, 0.0598], ["C", 0.1667, 0.5, 0.0748], ["C", 0.3333, 0.8333, 0.0748], ["C", 0.1667, 1.0, 0.0748], ["C", 0.3333, 0.3333, 0.0748], ["C", 0.5, 0.6667, 0.0748], ["C", 0.5, 0.1667, 0.0748], ["C", 0.6667, 0.5, 0.0748], ["C", 0.8333, 0.8333, 0.0748], ["C", 0.6667, 1.0, 0.0748], ["C", 0.8333, 0.3333, 0.0748], ["C", 0.0, 0.6667, 0.0748], ["C", 0.0, 0.1667, 0.0748], ["Si", 0.1667, 0.5, 0.12], ["Si", 0.3333, 0.8333, 0.12], ["Si", 0.1667, 1.0, 0.12], ["Si", 0.3333, 0.3333, 0.12], ["Si", 0.5, 0.6667, 0.12], ["Si", 0.5, 0.1667, 0.12], ["Si", 0.6667, 0.5, 0.12], ["Si", 0.8333, 0.8333, 0.12], ["Si", 0.6667, 1.0, 0.12], ["Si", 0.8333, 0.3333, 0.12], ["Si", 0.0, 0.6667, 0.12], ["Si", 0.0, 0.1667, 0.12], ["C", 0.1667, 0.6667, 0.135], ["C", 0.3333, 0.0, 0.135], ["C", 0.1667, 0.1667, 0.135], ["C", 0.3333, 0.5, 0.135], ["C", 0.5, 0.8333, 0.135], ["C", 0.5, 0.3333, 0.135], ["C", 0.6667, 0.6667, 0.135], ["C", 0.8333, 0.0, 0.135], ["C", 0.6667, 0.1667, 0.135], ["C", 0.8333, 0.5, 0.135], ["C", 0.0, 0.8333, 0.135], ["C", 0.0, 0.3333, 0.135], ["Si", 0.1667, 0.6667, 0.1799], ["Si", 0.3333, 0.0, 0.1799], ["Si", 0.1667, 0.1667, 0.1799], ["Si", 0.3333, 0.5, 0.1799], ["Si", 0.5, 0.8333, 0.1799], ["Si", 0.5, 0.3333, 0.1799], ["Si", 0.6667, 0.6667, 0.1799], ["Si", 0.8333, 0.0, 0.1799], ["Si", 0.6667, 0.1667, 0.1799], ["Si", 0.8333, 0.5, 0.1799], ["Si", 0.0, 0.8333, 0.1799], ["Si", 0.0, 0.3333, 0.1799], ["C", 1.0, 0.5, 0.1948], ["C", 0.1667, 0.8333, 0.1948], ["C", 0.0, 0.0, 0.1948], ["C", 0.1667, 0.3333, 0.1948], ["C", 0.3333, 0.6667, 0.1948], ["C", 0.3333, 0.1667, 0.1948], ["C", 0.5, 0.5, 0.1948], ["C", 0.6667, 0.8333, 0.1948], ["C", 0.5, 1.0, 0.1948], ["C", 0.6667, 0.3333, 0.1948], ["C", 0.8333, 0.6667, 0.1948], ["C", 0.8333, 0.1667, 0.1948], ["Si", 1.0, 0.5, 0.2399], ["Si", 0.1667, 0.8333, 0.2399], ["Si", 0.0, 0.0, 0.2399], ["Si", 0.1667, 0.3333, 0.2399], ["Si", 0.3333, 0.6667, 0.2399], ["Si", 0.3333, 0.1667, 0.2399], ["Si", 0.5, 0.5, 0.2399], ["Si", 0.6667, 0.8333, 0.2399], ["Si", 0.5, 1.0, 0.2399], ["Si", 0.6667, 0.3333, 0.2399], ["Si", 0.8333, 0.6667, 0.2399], ["Si", 0.8333, 0.1667, 0.2399], ["C", 0.1667, 0.6667, 0.2549], ["C", 0.3333, 0.0, 0.2549], ["C", 0.1667, 0.1667, 0.2549], ["C", 0.3333, 0.5, 0.2549], ["C", 0.5, 0.8333, 0.2549], ["C", 0.5, 0.3333, 0.2549], ["C", 0.6667, 0.6667, 0.2549], ["C", 0.8333, 0.0, 0.2549], ["C", 0.6667, 0.1667, 0.2549], ["C", 0.8333, 0.5, 0.2549], ["C", 0.0, 0.8333, 0.2549], ["C", 0.0, 0.3333, 0.2549], ["H", 0.1667, 0.6667, 0.2804], ["H", 0.3333, 0.0, 0.2804], ["H", 0.1667, 0.1667, 0.2804], ["H", 0.3333, 0.5, 0.2804], ["H", 0.5, 0.8333, 0.2804], ["H", 0.5, 0.3333, 0.2804], ["H", 0.6667, 0.6667, 0.2804], ["H", 0.8333, 0.0, 0.2804], ["H", 0.6667, 0.1667, 0.2804], ["H", 0.8333, 0.5, 0.2804], ["H", 0.0, 0.8333, 0.2804], ["H", 0.0, 0.3333, 0.2804], ["Zr", 0.1529, 0.6752, 0.931], ["Zr", 0.5837, 0.1701, 0.7281], ["O", 0.4372, 0.4904, 0.7656], ["O", 0.3888, 0.4182, 0.9027], ["O", 0.0946, 0.1644, 0.9031], ["O", 0.6589, 0.7003, 0.9075], ["O", 0.8901, 0.075, 0.7466], ["Zr", 0.864, 0.6801, 0.7876], ["O", 0.8253, 0.6962, 0.959], ["O", 0.3411, 0.9797, 0.8415], ["O", 0.1488, 0.3375, 0.8488], ["O", 0.8094, 0.9893, 0.9113], ["O", 0.7254, 0.0908, 0.8055], ["O", 0.1475, 0.8086, 0.6933], ["O", 0.2743, 0.5502, 0.8017], ["O", 0.4984, 0.0149, 0.6916], ["O", 0.0009, 0.8542, 0.7473], ["O", 0.7659, 0.8122, 0.7799], ["Zr", 0.5024, 0.3496, 0.7876], ["Al", 0.0011, 0.192, 0.9354], ["O", 0.8469, 0.9676, 0.8485], ["Zr", 0.1215, 0.8362, 0.8547], ["Zr", 0.1622, 0.6563, 0.7946], ["O", 0.0763, 0.0862, 0.7978], ["O", 0.124, 0.0285, 0.859], ["Zr", 0.9635, 0.2883, 0.7269], ["O", 0.3224, 0.6606, 0.9606], ["Zr", 0.8065, 0.6312, 0.8897], ["O", 0.8703, 0.3621, 0.8484], ["O", 0.3635, 0.3225, 0.8245], ["O", 0.9397, 0.8429, 0.9034], ["O", 0.5146, 0.8182, 0.7968], ["O", 0.3317, 0.2065, 0.6916], ["Zr", 0.5105, 0.6422, 0.8025], ["Zr", 0.8075, 0.3482, 0.9253], ["O", 0.5503, 0.3462, 0.7395], ["O", 0.9414, 0.5333, 0.7933], ["O", 0.5827, 0.2184, 0.797], ["O", 0.3469, 0.1813, 0.9613], ["Zr", 0.1823, 0.9884, 0.7705], ["Al", 0.6813, 0.4924, 0.7129], ["O", 0.2353, 0.8451, 0.8971], ["O", 0.5247, 0.503, 0.6942], ["Zr", 0.2647, 0.2475, 0.8704], ["O", 0.7932, 0.2874, 0.7483], ["Zr", 0.4341, 0.6163, 0.9239], ["O", 0.1657, 0.8215, 0.9618], ["O", 0.9723, 0.0093, 0.9598], ["O", 0.5642, 0.9748, 0.854], ["Zr", 0.1924, 0.3226, 0.7952], ["Zr", 0.0656, 0.4501, 0.8688], ["Zr", 0.8656, 0.0238, 0.798], ["O", 0.2443, 0.5791, 0.9026], ["Zr", 0.5009, 0.9923, 0.8065], ["O", 0.9673, 0.3165, 0.909], ["Al", 0.9961, 0.6564, 0.7164], ["O", 0.8853, 0.6929, 0.8474], ["O", 0.678, 0.4207, 0.9038], ["O", 0.6691, 0.8487, 0.9611], ["O", 0.6748, 0.3426, 0.6903], ["O", 0.8359, 0.6582, 0.6908], ["Zr", 0.4426, 0.0066, 0.8872], ["O", 0.9642, 0.5709, 0.9024], ["Zr", 0.3311, 0.3494, 0.7233], ["O", 0.8223, 0.5812, 0.743], ["O", 0.4005, 0.1772, 0.8934], ["O", 0.9954, 0.9974, 0.691], ["Al", 0.9692, 0.0044, 0.8824], ["O", 0.6582, 0.5413, 0.8039], ["O", 0.1408, 0.6507, 0.8438], ["O", 0.2923, 0.2189, 0.7651], ["O", 0.9872, 0.5007, 0.9604], ["O", 0.1627, 0.3591, 0.748], ["O", 0.1603, 0.3335, 0.692], ["O", 0.5146, 0.9963, 0.9616], ["O", 0.0741, 0.8194, 0.8048], ["O", 0.6603, 0.3383, 0.9616], ["O", 0.1415, 0.3194, 0.9605], ["Zr", 0.8181, 0.3127, 0.803], ["Zr", 0.4838, 0.3258, 0.9305], ["O", 0.5438, 0.6711, 0.8494], ["O", 0.3469, 0.7038, 0.6944], ["O", 0.8348, 0.1738, 0.691], ["Zr", 0.3394, 0.8473, 0.727], ["Al", 0.8228, 0.8461, 0.9378], ["Al", 0.6545, 0.9999, 0.937], ["O", 0.5127, 0.848, 0.9097], ["O", 0.8261, 0.1657, 0.9597], ["O", 0.3044, 0.8715, 0.7819], ["O", 0.6858, 0.8361, 0.693], ["Zr", 0.6495, 0.8578, 0.8718], ["O", 0.135, 0.6752, 0.7449], ["O", 0.4884, 0.5021, 0.96], ["O", 0.3302, 0.0314, 0.7357], ["Zr", 0.8498, 0.8968, 0.7238], ["O", 0.5403, 0.9911, 0.751], ["O", 0.9884, 0.4975, 0.6946], ["O", 0.6468, 0.1413, 0.9114], ["O", 0.9815, 0.2746, 0.7939]]}, "structure_after_r2scan": {"lattice_angstrom": [[9.228, 5.328, 0.0], [-9.228, 5.328, 0.0], [0.0, 0.0, 41.981]], "sites_fractional": [["Si", 0.0016, 0.498, 0.6535], ["Si", 0.1591, 0.8237, 0.6538], ["Si", 0.0009, 0.0005, 0.6519], ["Si", 0.167, 0.3321, 0.6531], ["Si", 0.3365, 0.6745, 0.6558], ["Si", 0.3335, 0.1697, 0.653], ["Si", 0.5052, 0.4998, 0.6542], ["Si", 0.6679, 0.8343, 0.6537], ["Si", 0.4998, 0.0023, 0.6522], ["Si", 0.6706, 0.3363, 0.6494], ["Si", 0.832, 0.6675, 0.6517], ["Si", 0.8312, 0.1663, 0.6523], ["C", 0.1675, 0.6639, 0.638], ["C", 0.3286, 0.9973, 0.6397], ["C", 0.1669, 0.167, 0.6375], ["C", 0.3367, 0.5028, 0.641], ["C", 0.5027, 0.8361, 0.6385], ["C", 0.5015, 0.3341, 0.6372], ["C", 0.6656, 0.6669, 0.638], ["C", 0.8334, 0.0008, 0.6381], ["C", 0.6666, 0.1672, 0.6369], ["C", 0.8378, 0.5036, 0.6371], ["C", 0.999, 0.8329, 0.6378], ["C", 0.0001, 0.332, 0.6383], ["Si", 0.167, 0.6659, 0.5933], ["Si", 0.3317, 0.999, 0.5936], ["Si", 0.1665, 0.1666, 0.5928], ["Si", 0.3343, 0.501, 0.5941], ["Si", 0.5004, 0.8335, 0.5934], ["Si", 0.4998, 0.3337, 0.5926], ["Si", 0.6659, 0.6664, 0.593], ["Si", 0.833, 0.0001, 0.593], ["Si", 0.6666, 0.1662, 0.5923], ["Si", 0.8349, 0.5013, 0.5925], ["Si", 0.9999, 0.833, 0.5928], ["Si", 0.0002, 0.3332, 0.5931], ["C", 0.1667, 0.5, 0.5779], ["C", 0.3333, 0.8333, 0.5779], ["C", 0.1667, 1.0, 0.5779], ["C", 0.3333, 0.3333, 0.5779], ["C", 0.5, 0.6667, 0.5779], ["C", 0.5, 0.1667, 0.5779], ["C", 0.6667, 0.5, 0.5779], ["C", 0.8333, 0.8333, 0.5779], ["C", 0.6667, 1.0, 0.5779], ["C", 0.8333, 0.3333, 0.5779], ["C", 0.0, 0.6667, 0.5779], ["C", 0.0, 0.1667, 0.5779], ["Si", 0.1667, 0.5, 0.5328], ["Si", 0.3333, 0.8333, 0.5328], ["Si", 0.1667, 1.0, 0.5328], ["Si", 0.3333, 0.3333, 0.5328], ["Si", 0.5, 0.6667, 0.5328], ["Si", 0.5, 0.1667, 0.5328], ["Si", 0.6667, 0.5, 0.5328], ["Si", 0.8333, 0.8333, 0.5328], ["Si", 0.6667, 1.0, 0.5328], ["Si", 0.8333, 0.3333, 0.5328], ["Si", 0.0, 0.6667, 0.5328], ["Si", 0.0, 0.1667, 0.5328], ["C", 0.1667, 0.6667, 0.5178], ["C", 0.3333, 0.0, 0.5178], ["C", 0.1667, 0.1667, 0.5178], ["C", 0.3333, 0.5, 0.5178], ["C", 0.5, 0.8333, 0.5178], ["C", 0.5, 0.3333, 0.5178], ["C", 0.6667, 0.6667, 0.5178], ["C", 0.8333, 0.0, 0.5178], ["C", 0.6667, 0.1667, 0.5178], ["C", 0.8333, 0.5, 0.5178], ["C", 0.0, 0.8333, 0.5178], ["C", 0.0, 0.3333, 0.5178], ["Si", 0.1667, 0.6667, 0.4728], ["Si", 0.3333, 0.0, 0.4728], ["Si", 0.1667, 0.1667, 0.4728], ["Si", 0.3333, 0.5, 0.4728], ["Si", 0.5, 0.8333, 0.4728], ["Si", 0.5, 0.3333, 0.4728], ["Si", 0.6667, 0.6667, 0.4728], ["Si", 0.8333, 0.0, 0.4728], ["Si", 0.6667, 0.1667, 0.4728], ["Si", 0.8333, 0.5, 0.4728], ["Si", 0.0, 0.8333, 0.4728], ["Si", 0.0, 0.3333, 0.4728], ["C", 1.0, 0.5, 0.458], ["C", 0.1667, 0.8333, 0.458], ["C", 0.0, 0.0, 0.458], ["C", 0.1667, 0.3333, 0.458], ["C", 0.3333, 0.6667, 0.458], ["C", 0.3333, 0.1667, 0.458], ["C", 0.5, 0.5, 0.458], ["C", 0.6667, 0.8333, 0.458], ["C", 0.5, 1.0, 0.458], ["C", 0.6667, 0.3333, 0.458], ["C", 0.8333, 0.6667, 0.458], ["C", 0.8333, 0.1667, 0.458], ["Si", 1.0, 0.5, 0.4129], ["Si", 0.1667, 0.8333, 0.4129], ["Si", 0.0, 0.0, 0.4129], ["Si", 0.1667, 0.3333, 0.4129], ["Si", 0.3333, 0.6667, 0.4129], ["Si", 0.3333, 0.1667, 0.4129], ["Si", 0.5, 0.5, 0.4129], ["Si", 0.6667, 0.8333, 0.4129], ["Si", 0.5, 1.0, 0.4129], ["Si", 0.6667, 0.3333, 0.4129], ["Si", 0.8333, 0.6667, 0.4129], ["Si", 0.8333, 0.1667, 0.4129], ["C", 0.1667, 0.6667, 0.3979], ["C", 0.3333, 0.0, 0.3979], ["C", 0.1667, 0.1667, 0.3979], ["C", 0.3333, 0.5, 0.3979], ["C", 0.5, 0.8333, 0.3979], ["C", 0.5, 0.3333, 0.3979], ["C", 0.6667, 0.6667, 0.3979], ["C", 0.8333, 0.0, 0.3979], ["C", 0.6667, 0.1667, 0.3979], ["C", 0.8333, 0.5, 0.3979], ["C", 0.0, 0.8333, 0.3979], ["C", 0.0, 0.3333, 0.3979], ["H", 0.1667, 0.6667, 0.3724], ["H", 0.3333, 0.0, 0.3724], ["H", 0.1667, 0.1667, 0.3724], ["H", 0.3333, 0.5, 0.3724], ["H", 0.5, 0.8333, 0.3724], ["H", 0.5, 0.3333, 0.3724], ["H", 0.6667, 0.6667, 0.3724], ["H", 0.8333, 0.0, 0.3724], ["H", 0.6667, 0.1667, 0.3724], ["H", 0.8333, 0.5, 0.3724], ["H", 0.0, 0.8333, 0.3724], ["H", 0.0, 0.3333, 0.3724], ["Si", 0.9976, 0.4981, 0.0001], ["Si", 0.1667, 0.8319, 0.9999], ["Si", 0.9989, 0.0018, 0.9995], ["Si", 0.1634, 0.3297, 0.999], ["Si", 0.3326, 0.6646, 0.0006], ["Si", 0.3341, 0.1657, 0.9999], ["Si", 0.4987, 0.4992, 0.0002], ["Si", 0.6657, 0.8334, 0.0009], ["Si", 0.5014, 0.9979, 0.9991], ["Si", 0.6665, 0.3325, 0.001], ["Si", 0.8324, 0.6703, 0.998], ["Si", 0.8322, 0.1658, 0.0004], ["C", 0.1656, 0.6643, 0.0149], ["C", 0.3344, 0.9988, 0.0141], ["C", 0.1666, 0.1654, 0.0145], ["C", 0.3312, 0.4972, 0.0143], ["C", 0.4987, 0.831, 0.0151], ["C", 0.5003, 0.3338, 0.0151], ["C", 0.6654, 0.6663, 0.0145], ["C", 0.8322, 0.0001, 0.0153], ["C", 0.6666, 0.1661, 0.015], ["C", 0.8327, 0.5025, 0.014], ["C", 1.0, 0.8346, 0.0139], ["C", 0.9983, 0.3321, 0.0148], ["Si", 0.1664, 0.666, 0.0599], ["Si", 0.3336, 0.9997, 0.0595], ["Si", 0.1665, 0.1661, 0.0596], ["Si", 0.3327, 0.4992, 0.0597], ["Si", 0.4997, 0.8328, 0.06], ["Si", 0.5, 0.3336, 0.06], ["Si", 0.6665, 0.6665, 0.0597], ["Si", 0.8331, 0.0002, 0.0601], ["Si", 0.6667, 0.1664, 0.0599], ["Si", 0.8333, 0.501, 0.0595], ["Si", 0.9999, 0.8337, 0.0594], ["Si", 0.9995, 0.333, 0.0598], ["C", 0.1667, 0.5, 0.0748], ["C", 0.3333, 0.8333, 0.0748], ["C", 0.1667, 1.0, 0.0748], ["C", 0.3333, 0.3333, 0.0748], ["C", 0.5, 0.6667, 0.0748], ["C", 0.5, 0.1667, 0.0748], ["C", 0.6667, 0.5, 0.0748], ["C", 0.8333, 0.8333, 0.0748], ["C", 0.6667, 1.0, 0.0748], ["C", 0.8333, 0.3333, 0.0748], ["C", 0.0, 0.6667, 0.0748], ["C", 0.0, 0.1667, 0.0748], ["Si", 0.1667, 0.5, 0.12], ["Si", 0.3333, 0.8333, 0.12], ["Si", 0.1667, 1.0, 0.12], ["Si", 0.3333, 0.3333, 0.12], ["Si", 0.5, 0.6667, 0.12], ["Si", 0.5, 0.1667, 0.12], ["Si", 0.6667, 0.5, 0.12], ["Si", 0.8333, 0.8333, 0.12], ["Si", 0.6667, 1.0, 0.12], ["Si", 0.8333, 0.3333, 0.12], ["Si", 0.0, 0.6667, 0.12], ["Si", 0.0, 0.1667, 0.12], ["C", 0.1667, 0.6667, 0.135], ["C", 0.3333, 0.0, 0.135], ["C", 0.1667, 0.1667, 0.135], ["C", 0.3333, 0.5, 0.135], ["C", 0.5, 0.8333, 0.135], ["C", 0.5, 0.3333, 0.135], ["C", 0.6667, 0.6667, 0.135], ["C", 0.8333, 0.0, 0.135], ["C", 0.6667, 0.1667, 0.135], ["C", 0.8333, 0.5, 0.135], ["C", 0.0, 0.8333, 0.135], ["C", 0.0, 0.3333, 0.135], ["Si", 0.1667, 0.6667, 0.1799], ["Si", 0.3333, 0.0, 0.1799], ["Si", 0.1667, 0.1667, 0.1799], ["Si", 0.3333, 0.5, 0.1799], ["Si", 0.5, 0.8333, 0.1799], ["Si", 0.5, 0.3333, 0.1799], ["Si", 0.6667, 0.6667, 0.1799], ["Si", 0.8333, 0.0, 0.1799], ["Si", 0.6667, 0.1667, 0.1799], ["Si", 0.8333, 0.5, 0.1799], ["Si", 0.0, 0.8333, 0.1799], ["Si", 0.0, 0.3333, 0.1799], ["C", 1.0, 0.5, 0.1948], ["C", 0.1667, 0.8333, 0.1948], ["C", 0.0, 0.0, 0.1948], ["C", 0.1667, 0.3333, 0.1948], ["C", 0.3333, 0.6667, 0.1948], ["C", 0.3333, 0.1667, 0.1948], ["C", 0.5, 0.5, 0.1948], ["C", 0.6667, 0.8333, 0.1948], ["C", 0.5, 1.0, 0.1948], ["C", 0.6667, 0.3333, 0.1948], ["C", 0.8333, 0.6667, 0.1948], ["C", 0.8333, 0.1667, 0.1948], ["Si", 1.0, 0.5, 0.2399], ["Si", 0.1667, 0.8333, 0.2399], ["Si", 0.0, 0.0, 0.2399], ["Si", 0.1667, 0.3333, 0.2399], ["Si", 0.3333, 0.6667, 0.2399], ["Si", 0.3333, 0.1667, 0.2399], ["Si", 0.5, 0.5, 0.2399], ["Si", 0.6667, 0.8333, 0.2399], ["Si", 0.5, 1.0, 0.2399], ["Si", 0.6667, 0.3333, 0.2399], ["Si", 0.8333, 0.6667, 0.2399], ["Si", 0.8333, 0.1667, 0.2399], ["C", 0.1667, 0.6667, 0.2549], ["C", 0.3333, 0.0, 0.2549], ["C", 0.1667, 0.1667, 0.2549], ["C", 0.3333, 0.5, 0.2549], ["C", 0.5, 0.8333, 0.2549], ["C", 0.5, 0.3333, 0.2549], ["C", 0.6667, 0.6667, 0.2549], ["C", 0.8333, 0.0, 0.2549], ["C", 0.6667, 0.1667, 0.2549], ["C", 0.8333, 0.5, 0.2549], ["C", 0.0, 0.8333, 0.2549], ["C", 0.0, 0.3333, 0.2549], ["H", 0.1667, 0.6667, 0.2804], ["H", 0.3333, 0.0, 0.2804], ["H", 0.1667, 0.1667, 0.2804], ["H", 0.3333, 0.5, 0.2804], ["H", 0.5, 0.8333, 0.2804], ["H", 0.5, 0.3333, 0.2804], ["H", 0.6667, 0.6667, 0.2804], ["H", 0.8333, 0.0, 0.2804], ["H", 0.6667, 0.1667, 0.2804], ["H", 0.8333, 0.5, 0.2804], ["H", 0.0, 0.8333, 0.2804], ["H", 0.0, 0.3333, 0.2804], ["Zr", 0.1619, 0.6696, 0.9319], ["Zr", 0.6509, 0.1839, 0.723], ["O", 0.4669, 0.4847, 0.7629], ["O", 0.3992, 0.4085, 0.9028], ["O", 0.1056, 0.1544, 0.9036], ["O", 0.6581, 0.6863, 0.9053], ["O", 0.9022, 0.0562, 0.7457], ["Zr", 0.8869, 0.6531, 0.7868], ["O", 0.8281, 0.691, 0.9593], ["O", 0.3536, 0.9685, 0.842], ["O", 0.1666, 0.3262, 0.85], ["O", 0.8188, 0.9816, 0.9116], ["O", 0.73, 0.0662, 0.8022], ["O", 0.1323, 0.7863, 0.692], ["O", 0.2813, 0.5227, 0.8003], ["O", 0.5057, 0.0177, 0.6912], ["O", 0.9824, 0.8334, 0.753], ["O", 0.7403, 0.7992, 0.7779], ["Zr", 0.5223, 0.3385, 0.7883], ["Al", 0.0119, 0.1848, 0.9356], ["O", 0.8617, 0.9602, 0.8487], ["Zr", 0.1336, 0.8204, 0.8547], ["Zr", 0.2106, 0.6666, 0.7946], ["O", 0.0882, 0.0706, 0.7993], ["O", 0.1358, 0.0129, 0.8605], ["Zr", 0.9878, 0.2597, 0.7271], ["O", 0.3298, 0.6582, 0.9607], ["Zr", 0.8166, 0.6228, 0.8907], ["O", 0.8913, 0.3502, 0.849], ["O", 0.3789, 0.3035, 0.8257], ["O", 0.9433, 0.8337, 0.9048], ["O", 0.4558, 0.783, 0.7919], ["O", 0.3382, 0.1991, 0.6911], ["Zr", 0.534, 0.6491, 0.7959], ["Zr", 0.8193, 0.3397, 0.9255], ["O", 0.5783, 0.3297, 0.7399], ["O", 0.969, 0.5197, 0.7936], ["O", 0.6113, 0.222, 0.8033], ["O", 0.35, 0.1774, 0.9613], ["Zr", 0.1821, 0.9762, 0.7711], ["Al", 0.691, 0.488, 0.7131], ["O", 0.2473, 0.8343, 0.8972], ["O", 0.5259, 0.4921, 0.6947], ["Zr", 0.2795, 0.2324, 0.8713], ["O", 0.8359, 0.2862, 0.7494], ["Zr", 0.4424, 0.6067, 0.9245], ["O", 0.1666, 0.8156, 0.9614], ["O", 0.979, 0.0066, 0.9602], ["O", 0.5777, 0.9644, 0.853], ["Zr", 0.2066, 0.3046, 0.7983], ["Zr", 0.0864, 0.443, 0.8693], ["Zr", 0.8763, 0.006, 0.7976], ["O", 0.2554, 0.5703, 0.9033], ["Zr", 0.5125, 0.9913, 0.8061], ["O", 0.9792, 0.3085, 0.9093], ["Al", 0.0196, 0.6343, 0.7174], ["O", 0.9006, 0.6805, 0.8489], ["O", 0.69, 0.4129, 0.9042], ["O", 0.6745, 0.8426, 0.9609], ["O", 0.6861, 0.3485, 0.6882], ["O", 0.8212, 0.662, 0.6915], ["Zr", 0.4556, 0.9955, 0.887], ["O", 0.9772, 0.5637, 0.9023], ["Zr", 0.3457, 0.3346, 0.7242], ["O", 0.8468, 0.5623, 0.7407], ["O", 0.4147, 0.1675, 0.8947], ["O", 0.9953, 0.994, 0.6911], ["Al", 0.9818, 0.995, 0.8828], ["O", 0.6806, 0.5335, 0.8017], ["O", 0.1657, 0.6416, 0.8433], ["O", 0.3165, 0.2085, 0.7665], ["O", 0.9925, 0.4953, 0.9605], ["O", 0.1773, 0.3332, 0.7498], ["O", 0.164, 0.324, 0.6924], ["O", 0.5213, 0.9927, 0.9611], ["O", 0.0882, 0.8011, 0.8055], ["O", 0.667, 0.3313, 0.9616], ["O", 0.148, 0.3158, 0.9608], ["Zr", 0.8405, 0.3005, 0.8042], ["Zr", 0.494, 0.3181, 0.9314], ["O", 0.5734, 0.6834, 0.8421], ["O", 0.3466, 0.7071, 0.6939], ["O", 0.8218, 0.1711, 0.692], ["Zr", 0.3514, 0.8627, 0.7265], ["Al", 0.8331, 0.8439, 0.9387], ["Al", 0.6622, 0.9932, 0.9371], ["O", 0.5233, 0.8418, 0.9091], ["O", 0.8315, 0.1607, 0.9596], ["O", 0.3193, 0.8969, 0.7806], ["O", 0.6839, 0.835, 0.6928], ["Zr", 0.6632, 0.8497, 0.8712], ["O", 0.159, 0.673, 0.7464], ["O", 0.4952, 0.4967, 0.9603], ["O", 0.2712, 0.9885, 0.7297], ["Zr", 0.8476, 0.87, 0.7217], ["O", 0.5476, 0.016, 0.7507], ["O", 0.9971, 0.4882, 0.693], ["O", 0.6598, 0.1336, 0.9106], ["O", 0.9915, 0.244, 0.7972]]}, "definitions": "The barrier for holes is the channel's valence edge less the insulator's, and that for electrons is the insulator's conduction edge less the channel's. By our own rule, the glass's valence edge passes over one filled level for every 20 anions, which in oxides usually puts it 0.2 to 0.7 eV under the highest, and with nitrogen can put it further. Its conduction edge passes over up to as many empty levels that are spread over fewer than ten atoms.", "run_times": ["r²SCAN and HSE06 on the channel's crystal (8 atoms): 8 s on 16 vCPUs (Intel Xeon).", "melt, quench and vibrations of the glass with PET-MAD, 6 runs (116 atoms): 927 to 3,151 s each on 4 vCPUs (AMD EPYC, Intel Xeon).", "r²SCAN relaxation of the glass in the DFT code, 6 runs (116 atoms): 116 to 660 s each on 16 vCPUs (AMD EPYC, Intel Xeon).", "levels of the glass in the DFT code, once with HSE06 and twice with dielectric-dependent PBE0, 6 runs (116 atoms): 345 to 671 s each on 16 vCPUs (AMD EPYC, Intel Xeon).", "melt and quench of the insulator on the channel with PET-MAD, 10 runs (267 atoms): 910 to 1,683 s each on 16 vCPUs (AMD EPYC, Intel Xeon).", "r²SCAN relaxation of the stack in the DFT code, 10 runs (363 atoms): 158 to 674 s each on 16 vCPUs (AMD EPYC, Intel Xeon)."]}